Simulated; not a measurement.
{"formula": "RbPbCo2Br8", "space_group": "R-3", "property": "magnetic ground state among collinear orders", "method": {"name": "r²SCAN+U+rVV10 (U = 2.3 eV on Co)", "program": "dft", "known_error": "On oxides and halides with a U in our tests, it told rightly whether a magnet has a net moment or is an antiferromagnet in 158 of 184, missed measured ordered moments by 0.3 μB on average, and gave an order to 10 of 11 that really have none. Its competing phases and elements may have used any of our builds. Put on one zero, their energies agreed within 0.13 meV per atom in nine of ten, but about one magnetic run in fifty ended in another state."}, "notes": ["The moments are spins alone, and a site's is that within a sphere whose radius is about 0.4 of its atom's shortest bond.", "A label such as Br1 counts that element's sites, in the structure's order.", "The values with spin–orbit coupling rest on a further run, with no atom moved and the spins started along c. All the others leave it out."], "caution": "Some of these results are doubtful; see the notes after them.", "values": {"magnetic_order": "antiferromagnetic", "kind_of_order_is_decided_in_this_method": false, "net_moment_μB_per_formula_unit": 0.0, "site_moments_μB": {"Pb": [0.08, -0.08], "Co": [2.58, -2.58], "Br1": [0.08, -0.08], "Br2": [0.08, -0.08, 0.0]}, "with_spin_orbit": {"sizes_of_spin_moments_μB": {"Co": 2.57}}, "without_it_on_the_same_k_points": {"sizes_of_spin_moments_μB": {"Co": 2.58}}, "list_of_orders": [{"order": "the ground state's order (spins opposed in 2/3 of the Co–Co pairs at 6.10 Å and 2/3 at 6.25 Å)", "energy_meV_per_magnetic_atom": -1.2}, {"order": "spins opposed in 1/3 of the Co–Co pairs at 6.10 Å and 2/3 at 6.25 Å", "energy_meV_per_magnetic_atom": -0.8}, {"order": "parallel spins", "energy_meV_per_magnetic_atom": 0}, {"order": "spins opposed in all of the Co–Co pairs at 6.10 Å and none at 6.25 Å", "energy_meV_per_magnetic_atom": 0.3}]}, "structure": {"cell": {"a": 6.767, "c": 28.686}, "sites": [["Rb", "3a", 0, 0, 0], ["Pb", "3b", 0, 0, 0.5], ["Co", "6c", 0, 0, 0.2518], ["Br", "6c", 0, 0, 0.3337], ["Br", "18f", 0.0182, 0.3629, 0.5585]], "relaxed_in": "r²SCAN+U+rVV10 (U = 2.3 eV on Co)", "starting_structure": "a calculated one from the Alexandria database"}, "ground_state": {"method": "r²SCAN+U+rVV10", "program": "dft", "energy_above_hull_meV_per_atom": 97}, "notes_on_the_results": {"notes": ["By their coarse meshes of k-points, the list's energies can be several meV off.", "The magnetic order is undecided, since the lowest states are too close to rank with confidence. One of them has a net moment of 5.8 μB per formula unit, and the values are for another. Spins are opposed in 2/3 of the Co–Co pairs at 6.10 Å and in 2/3 at 6.25 Å. The spins form alternating (110) layers, 3.4 Å apart. With its spins parallel, the net moment is 5.84 μB per formula unit, which counts the spin outside the spheres too.", "This is the lowest state found from 11 collinear starts. The list's distances and energies, per Co, are from rougher runs with fewer k-points, on the structure relaxed from parallel spins. With the full k-points, and relaxed only where that promised a gain, this state lies 0.5 meV per Co below parallel spins. Relaxing this order promised next to no gain, so its structure is the one to which the parallel start relaxed. The list leaves out further states, from +3.6 up.", "The electrons with a U may settle in several states, and this is the lowest that a search found in this cell.", "The ground state's Fermi level lies about 0.1 eV below a gap of about 2.6 eV, with 2 holes between them for every 24 atoms.", "The crystal comes out as a metal with its U, which suits insulators: a U favours moments, and an order of charges or orbitals that would open a gap can be missed."]}}